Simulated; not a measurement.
{"formula": "C22H34Cu2I2O4S4", "space_group": "C2/m", "property": "electric field gradients and quadrupole couplings", "method": {"name": "r²SCAN+rVV10", "program": "dft", "known_error": "In our tests on 74 crystals, 83 quadrupole couplings of various elements lay typically 10% from the measured ones, and within 25% four times in five, though small ones can be far off."}, "notes": ["The gradients are for atoms at rest. Vzz is the tensor's principal value of largest size. A coupling is the size of eQVzz/h, for the isotope's tabulated quadrupole moment Q (Stone, IAEA, INDC(NDS)-0833, 2021). A site's number counts its element's sites in the structure's order.", "Spin–orbit coupling is left out, which can move the gradients at and beside I. In our tests it moved some heavy elements' by next to nothing, and Bi's in Bi₂Se₃ by over half.", "Our tests had no ²H. Where water or a CH₃, NH₃ or NH₄ group turns, a measured coupling is an average, and can be far smaller.", "The remaining notes are on the crystal's structure and ground state.", "r²SCAN binds monovalent Cu in halides too weakly against divalent Cu and the metal, by 0.3 to 0.5 eV for each Cu atom in our tests against measurement. So it makes the real CuCl, CuBr and CuI unstable, and halides with less Cu too stable.", "r²SCAN+rVV10 puts Cu's and Ag's filled d levels too high, so such a compound's gap is typically 0.6 to 1.1 eV too narrow, and can close."], "caution": "Some of these results are doubtful; see the notes after them.", "values": {"sites": {"Cu": {"Vzz_1e21_V_per_m2": -2.29, "asymmetry": 0.89, "Vzz_axis": "along b", "isotope": "63Cu", "quadrupole_coupling_size_MHz": 12.2, "highest_NQR_line_MHz": 6.85}, "H1": {"Vzz_1e21_V_per_m2": 2.69, "asymmetry": 0.08, "isotope": "2H", "quadrupole_coupling_size_MHz": 0.186, "highest_NQR_line_MHz": 0.143}, "H2": {"Vzz_1e21_V_per_m2": 2.52, "asymmetry": 0.06, "isotope": "2H", "quadrupole_coupling_size_MHz": 0.174, "highest_NQR_line_MHz": 0.133}, "H3": {"Vzz_1e21_V_per_m2": 2.8, "asymmetry": 0.04, "isotope": "2H", "quadrupole_coupling_size_MHz": 0.193, "highest_NQR_line_MHz": 0.147}, "H4": {"Vzz_1e21_V_per_m2": 2.7, "asymmetry": 0.03, "isotope": "2H", "quadrupole_coupling_size_MHz": 0.187, "highest_NQR_line_MHz": 0.141}, "H5": {"Vzz_1e21_V_per_m2": 2.75, "asymmetry": 0.05, "isotope": "2H", "quadrupole_coupling_size_MHz": 0.19, "highest_NQR_line_MHz": 0.145}, "H6": {"Vzz_1e21_V_per_m2": 2.57, "asymmetry": 0.08, "isotope": "2H", "quadrupole_coupling_size_MHz": 0.178, "highest_NQR_line_MHz": 0.137}, "H7": {"Vzz_1e21_V_per_m2": 2.62, "asymmetry": 0.08, "isotope": "2H", "quadrupole_coupling_size_MHz": 0.181, "highest_NQR_line_MHz": 0.14}, "H8": {"Vzz_1e21_V_per_m2": 2.54, "asymmetry": 0.09, "isotope": "2H", "quadrupole_coupling_size_MHz": 0.176, "highest_NQR_line_MHz": 0.136}, "H9": {"Vzz_1e21_V_per_m2": 2.69, "asymmetry": 0.05, "isotope": "2H", "quadrupole_coupling_size_MHz": 0.186, "highest_NQR_line_MHz": 0.142}, "C1": {"Vzz_1e21_V_per_m2": 2.97, "asymmetry": 0.01}, "C2": {"Vzz_1e21_V_per_m2": 2.43, "asymmetry": 0.54}, "C3": {"Vzz_1e21_V_per_m2": 2.78, "asymmetry": 0.32}, "C4": {"Vzz_1e21_V_per_m2": 3.88, "asymmetry": 0.14}, "C5": {"Vzz_1e21_V_per_m2": 3.61, "asymmetry": 0.29}, "C6": {"Vzz_1e21_V_per_m2": 2.5, "asymmetry": 0.2}, "O": {"Vzz_1e21_V_per_m2": -19.0, "asymmetry": 0.9, "isotope": "17O", "quadrupole_coupling_size_MHz": 11.8, "highest_NQR_line_MHz": 3.16}, "S": {"Vzz_1e21_V_per_m2": -21.6, "asymmetry": 0.66, "isotope": "33S", "quadrupole_coupling_size_MHz": 36.3, "highest_NQR_line_MHz": 19.4}, "I": {"Vzz_1e21_V_per_m2": 33.9, "asymmetry": 0.47, "isotope": "127I", "quadrupole_coupling_size_MHz": 564, "highest_NQR_line_MHz": 163}}}, "structure": {"cell": {"a": 8.159, "b": 18.673, "c": 9.286, "beta": 106.4}, "sites": [["Cu", "4i", 0.1692, 0, 0.5552], ["H", "4g", 0, 0.3685, 0], ["H", "8j", 0.0825, 0.1491, 0.1324], ["H", "8j", 0.0846, 0.3668, 0.7806], ["H", "8j", 0.102, 0.4439, 0.6772], ["H", "8j", 0.0769, 0.1559, 0.627], ["H", "8j", 0.1932, 0.1954, 0.0208], ["H", "8j", 0.2156, 0.2389, 0.3716], ["H", "8j", 0.159, 0.2628, 0.7567], ["H", "8j", 0.2095, 0.1305, 0.8027], ["C", "4g", 0, 0.4267, 0], ["C", "8j", 0.01, 0.4624, 0.8708], ["C", "8j", 0.0252, 0.418, 0.7414], ["C", "8j", 0.0806, 0.1972, 0.0637], ["C", "8j", 0.2361, 0.265, 0.272], ["C", "8j", 0.2087, 0.1578, 0.6984], ["O", "8j", 0.086, 0.2608, 0.1493], ["S", "8j", 0.1765, 0.3974, 0.4017], ["I", "4i", 0.0266, 0, 0.2598]], "relaxed_in": "r²SCAN+rVV10", "starting_structure": "a measured one from the Crystallography Open Database"}, "ground_state": {"method": "r²SCAN+rVV10", "program": "dft", "energy_above_hull_meV_per_atom": 147, "magnetic_order": "none"}, "notes_on_the_results": {"notes": ["By Löwdin's projections, Cu's d orbitals hold 9.84 electrons, and dxy + dx²−y² − (dxz + dyz)/2 − dz² is +0.03, with z along the axis of Vzz. These counts move charge from anions to cations, so they compare only between sites with like neighbours, and to about 0.03 electron. A positive imbalance makes Vzz more positive, but uneven p orbitals, which aren't counted, often outweigh it.", "Where the asymmetry is near 1, Vzz's sign and axis say little."]}, "run_times": {"this_property": ["r²SCAN+rVV10 single point with electric field gradients (68 atoms, 60 k-points): 26 s on 16 vCPUs (AMD EPYC).", "r²SCAN+rVV10 single point (68 atoms, 60 k-points): 65 s on 16 vCPUs (AMD EPYC).", "Together these used 24 vCPU-minutes."]}}